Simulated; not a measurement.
{"material": "amorphous SiO₂/largely crystalline HfO₂ with an oxide layer of 75% Ca and 25% In", "family": "dipole layers between amorphous silica and largely crystalline hafnia", "design": {"dopant": "In", "codopant": "Ca", "share": 75}, "added_cations_1e14_per_cm2": {"Ca": 5.44, "In": 1.81}, "method": "Learned potentials made this structure. NEP89 quenched the two films, and PET-MAD relaxed them, and then, with every mass set to 25 u, melted the middle of the stack at 5000 K, held it at 3200 K for 4.5 ps, cooled it to 1400 K in 9 ps and then to 100 K, and relaxed it. r²SCAN at 500 eV (PAW, Γ point, dipole correction) then relaxed it for up to 12 steps, towards 0.12 eV/Å. Atoms tagged 0 stayed where the potentials put them, and those tagged 2 moved as one body. The undoped stacks' and crystalline oxides' values were calculated beforehand in the DFT code, with the same PAW files. A threshold shift is the vacuum step of a blank, which is the same stack with a layer of HfO₂, less this stack's.", "check_against_measurements": "This method missed its check: for six elements, differences between mean shifts were 0.32 V off, where 0.25 was allowed and predicting no change gives 0.44. That supports a large change's direction, and not its size. The other quantities are unchecked. No measured shift was compared for Ca. No measured shift was compared for In.", "limits": "There is no silicon channel, gate metal or fixed charge, and the layer was put at the interface by hand. The potentials have no explicit long-range electrostatics. PET-MAD's energies favour large dipoles more than r²SCAN's do, so it probably exaggerates differences between layers. The slab's free faces can set its gap. The melt's height is fixed by an assumed volume for each oxide, which the added thickness mostly repeats.", "note": "This is one small glass. Its step scatters from glass to glass by 0.6 to 1.2 V, depending on the layer, so only the mean of many is a prediction. A state's shares are as the DFT code divides it among the atoms, and another division would give other shares.", "zero_of_the_shifts": "The blank only adds HfO₂ to HfO₂, which should shift nothing, yet its vacuum step lies 0.26 ± 0.05 V from that of the stack with no layer, for an unknown cause. So the zero of these shifts is unsure by about that much, and those from the blank were mostly more negative than the measured ones.", "threshold_shift_of_all_cells_V": {"mean": -0.703, "standard_error": 0.071, "cells": 127, "mean_from_the_stack_with_no_layer": -0.442}, "r2SCAN": {"vacuum_step_hafnia_less_silica_eV": -0.785, "slab_gap_eV": 3.793, "highest_filled_state_shares": {"O": 0.96, "Si": 0.0, "Hf": 0.03, "Ca": 0.01, "In": 0.0}, "lowest_empty_state_shares": {"O": 0.53, "Si": 0.04, "Hf": 0.17, "Ca": 0.03, "In": 0.24}, "threshold_shift_V": -0.708, "largest_force_left_eV_per_angstrom": 0.097, "dopants": {"Ca": {"effective_coordination_number": 4.66, "oxygen_bond_angstrom": 2.346, "share_of_its_oxygens_on_Si": 0.39, "share_of_its_oxygens_on_Hf": 0.77}, "In": {"effective_coordination_number": 5.54, "oxygen_bond_angstrom": 2.181, "share_of_its_oxygens_on_Si": 0.5, "share_of_its_oxygens_on_Hf": 0.67}}, "Si_O_Si_bridges": 42, "oxygens_on_one_Si": 13, "O_O_bonds": 0}, "HSE06_on_that_structure": {"vacuum_step_hafnia_less_silica_eV": -0.866, "slab_gap_eV": 4.824}, "structure_from_the_learned_potentials": {"cell_angstrom": [10.5, 10.5, 29.0], "elements": "O Si Si O O Si Si O O Si O O Si O O O O O Si O O O O O O O O O Si O O Si O O O Si Si O O O Si O O O Si O O Si O O Si Si Si O Si O O O O Si O O Si Si Si O Si Si O O O O Hf Hf O Hf Hf O O O Hf Hf O O O O O O O O O O Hf O O O Hf Hf Hf O O O O O O Hf O Hf O O O O O O O O O Hf Hf Hf O O O Hf O O O Hf O O Hf Hf Hf O O Hf O O Hf O O Hf O Hf O Ca Ca Ca O O Ca O O O Ca O In O In O Ca", "tags": "10001011111010010011000010101010111011110000100001011100011010100010011012111211221212221212222112122111222112121122222121111112121121222211112211111111111111111", "positions_angstrom": [[10.467, 0.356, 9.862], [2.773, 7.508, 6.282], [5.548, 6.995, 7.086], [3.584, 1.217, 8.027], [2.45, 1.268, 10.351], [3.217, 6.475, 8.792], [1.378, 2.7, 15.81], [6.028, 9.105, 14.915], [4.56, 10.311, 10.377], [5.068, 9.672, 11.805], [7.58, 2.596, 9.443], [2.497, 7.604, 7.881], [5.294, 10.476, 14.643], [8.548, 8.969, 6.124], [0.393, 4.509, 6.86], [2.012, 8.116, 12.352], [6.854, 7.806, 7.598], [10.115, 5.268, 9.223], [3.876, 1.132, 9.645], [4.625, 8.12, 11.904], [9.142, 8.653, 8.694], [6.147, 5.694, 6.324], [2.276, 0.732, 5.894], [8.913, 0.657, 7.661], [3.173, 6.025, 13.017], [10.33, 0.14, 5.516], [1.044, 10.438, 12.18], [8.212, 4.478, 7.568], [0.948, 1.082, 10.948], [4.796, 1.503, 5.744], [0.471, 2.48, 11.474], [2.027, 4.667, 6.814], [3.089, 6.641, 10.376], [8.194, 1.431, 12.234], [4.922, 2.322, 10.12], [0.05, 9.358, 9.114], [6.104, 3.292, 9.57], [4.482, 0.008, 13.128], [9.19, 9.448, 11.907], [4.089, 0.573, 15.604], [6.69, 4.342, 7.025], [7.545, 0.778, 5.4], [4.416, 7.71, 6.129], [2.776, 3.269, 6.404], [8.037, 0.014, 11.507], [5.593, 3.934, 8.167], [2.401, 5.958, 5.846], [9.656, 5.201, 7.676], [9.346, 6.672, 7.065], [6.668, 9.747, 12.054], [8.824, 0.057, 6.129], [7.522, 5.139, 11.546], [0.357, 8.91, 11.978], [0.562, 8.455, 10.368], [1.202, 10.078, 6.222], [2.55, 5.073, 8.302], [4.798, 6.534, 8.446], [2.907, 3.324, 15.672], [6.312, 4.425, 10.722], [6.364, 1.635, 6.157], [7.019, 5.184, 13.034], [6.475, 1.238, 7.74], [9.766, 5.476, 10.764], [3.366, 1.736, 6.511], [7.773, 1.135, 8.723], [0.888, 9.844, 7.812], [3.284, 7.206, 11.875], [8.456, 7.984, 7.39], [6.737, 3.186, 5.912], [8.226, 3.125, 14.451], [7.688, 0.084, 9.915], [1.851, 8.677, 5.628], [4.512, 5.41, 19.039], [4.442, 2.104, 23.174], [0.461, 3.721, 16.639], [10.01, 5.434, 16.3], [0.525, 7.929, 19.552], [2.691, 0.955, 23.598], [5.816, 7.254, 19.066], [9.588, 9.545, 19.809], [2.689, 10.021, 22.071], [6.194, 10.02, 22.069], [8.008, 8.854, 17.767], [4.442, 3.356, 21.592], [0.944, 9.347, 18.048], [6.194, 8.647, 23.539], [9.692, 8.646, 23.55], [7.953, 8.608, 21.587], [5.067, 3.977, 17.804], [2.69, 6.208, 23.599], [6.147, 4.757, 20.016], [4.442, 0.632, 21.783], [9.689, 4.766, 22.075], [7.941, 5.884, 21.779], [6.193, 0.955, 23.597], [2.946, 10.241, 19.794], [7.707, 8.139, 19.584], [4.441, 7.354, 23.171], [2.286, 7.474, 17.028], [0.934, 8.608, 21.587], [7.944, 3.358, 21.59], [1.394, 1.208, 16.513], [5.689, 6.282, 15.258], [10.424, 8.081, 13.391], [0.941, 0.635, 21.782], [2.688, 4.767, 22.077], [4.44, 5.882, 21.784], [1.076, 6.41, 13.508], [6.547, 1.869, 17.166], [6.193, 3.396, 23.545], [6.195, 9.671, 19.979], [7.944, 0.635, 21.779], [2.243, 9.072, 15.833], [9.337, 6.921, 19.743], [0.941, 3.357, 21.595], [2.688, 8.647, 23.539], [6.192, 6.206, 23.598], [7.944, 2.102, 23.172], [6.192, 4.768, 22.074], [7.209, 5.086, 15.071], [4.443, 8.607, 21.587], [8.482, 6.65, 15.428], [2.612, 7.492, 19.252], [4.765, 2.49, 16.512], [8.344, 6.388, 10.879], [8.254, 4.424, 16.799], [1.879, 6.249, 15.394], [7.943, 7.354, 23.17], [3.861, 6.243, 17.176], [9.687, 3.394, 23.549], [8.077, 1.738, 15.949], [2.702, 10.476, 17.44], [0.938, 7.355, 23.171], [2.953, 4.604, 19.941], [9.688, 6.202, 23.599], [9.692, 10.016, 22.072], [9.692, 0.951, 23.6], [0.939, 5.883, 21.783], [4.382, 8.786, 19.53], [3.642, 1.644, 17.983], [4.138, 9.025, 17.57], [9.541, 10.181, 17.702], [2.692, 3.397, 23.55], [0.941, 2.101, 23.177], [0.451, 6.755, 17.614], [5.95, 7.862, 16.73], [8.29, 8.696, 14.259], [3.107, 2.317, 19.974], [8.907, 4.194, 11.466], [6.432, 1.135, 14.659], [2.056, 0.137, 14.259], [0.514, 5.787, 11.661], [10.303, 5.039, 14.257], [8.981, 10.446, 15.716], [7.32, 3.354, 18.742], [0.839, 2.243, 14.336], [9.841, 3.002, 13.085], [5.448, 3.721, 14.943], [3.87, 5.272, 15.183], [9.017, 1.539, 17.823], [6.41, 2.644, 13.058]]}, "structure_after_r2SCAN": {"cell_angstrom": [10.5, 10.5, 29.0], "elements": "O Si Si O O Si Si O O Si O O Si O O O O O Si O O O O O O O O O Si O O Si O O O Si Si O O O Si O O O Si O O Si O O Si Si Si O Si O O O O Si O O Si Si Si O Si Si O O O O Hf Hf O Hf Hf O O O Hf Hf O O O O O O O O O O Hf O O O Hf Hf Hf O O O O O O Hf O Hf O O O O O O O O O Hf Hf Hf O O O Hf O O O Hf O O Hf Hf Hf O O Hf O O Hf O O Hf O Hf O Ca Ca Ca O O Ca O O O Ca O In O In O Ca", "tags": "10001011111010010011000010101010111011110000100001011100011010100010011012111211221212221212222112122111222112121122222121111112121121222211112211111111111111111", "positions_angstrom": [[10.454, 0.361, 9.831], [2.773, 7.508, 6.282], [5.548, 6.995, 7.086], [3.584, 1.217, 8.027], [2.425, 1.291, 10.365], [3.217, 6.475, 8.792], [1.111, 2.635, 15.763], [5.773, 9.002, 14.798], [4.492, 10.235, 10.29], [4.987, 9.608, 11.725], [7.581, 2.597, 9.432], [2.497, 7.604, 7.881], [5.119, 10.413, 14.51], [8.548, 8.969, 6.124], [0.393, 4.509, 6.86], [1.925, 8.101, 12.35], [6.854, 7.806, 7.598], [10.115, 5.268, 9.223], [3.838, 1.105, 9.641], [4.544, 8.062, 11.877], [9.142, 8.653, 8.694], [6.147, 5.694, 6.324], [2.276, 0.732, 5.894], [8.913, 0.657, 7.661], [3.034, 5.999, 13.024], [10.33, 0.14, 5.516], [0.979, 10.424, 12.148], [8.212, 4.478, 7.568], [0.907, 1.088, 10.941], [4.796, 1.503, 5.744], [0.38, 2.469, 11.464], [2.027, 4.667, 6.814], [3.03, 6.611, 10.372], [8.055, 1.417, 12.184], [4.928, 2.26, 10.119], [0.05, 9.358, 9.114], [6.085, 3.254, 9.555], [4.366, -0.016, 12.986], [9.129, 9.454, 11.846], [3.922, 0.524, 15.456], [6.69, 4.342, 7.025], [7.545, 0.778, 5.4], [4.416, 7.71, 6.129], [2.776, 3.269, 6.404], [7.948, -0.012, 11.475], [5.593, 3.934, 8.167], [2.401, 5.958, 5.846], [9.656, 5.201, 7.676], [9.346, 6.672, 7.065], [6.591, 9.668, 11.979], [8.824, 0.057, 6.129], [7.424, 5.145, 11.521], [0.286, 8.899, 11.953], [0.545, 8.447, 10.354], [1.202, 10.078, 6.222], [2.55, 5.073, 8.302], [4.798, 6.534, 8.446], [2.632, 3.268, 15.626], [6.239, 4.401, 10.693], [6.364, 1.635, 6.157], [6.887, 5.192, 12.993], [6.475, 1.238, 7.74], [9.674, 5.465, 10.738], [3.366, 1.736, 6.511], [7.773, 1.135, 8.723], [0.888, 9.844, 7.812], [3.184, 7.175, 11.88], [8.456, 7.984, 7.39], [6.737, 3.186, 5.912], [8.014, 3.083, 14.421], [7.635, 0.063, 9.879], [1.851, 8.677, 5.628], [4.157, 5.31, 18.963], [4.055, 1.959, 23.086], [0.165, 3.638, 16.573], [9.793, 5.385, 16.204], [0.165, 7.767, 19.477], [2.304, 0.811, 23.51], [5.455, 7.138, 18.998], [9.212, 9.37, 19.722], [2.302, 9.877, 21.983], [5.807, 9.875, 21.981], [7.634, 8.71, 17.687], [4.055, 3.212, 21.504], [0.617, 9.232, 17.998], [5.807, 8.502, 23.451], [9.305, 8.501, 23.462], [7.566, 8.464, 21.5], [4.755, 3.936, 17.669], [2.302, 6.063, 23.512], [5.769, 4.622, 19.926], [4.055, 0.488, 21.696], [9.302, 4.622, 21.987], [7.554, 5.74, 21.692], [5.806, 0.81, 23.509], [2.586, 10.134, 19.685], [7.357, 7.982, 19.506], [4.054, 7.21, 23.083], [1.987, 7.431, 16.979], [0.546, 8.464, 21.5], [7.557, 3.214, 21.503], [1.159, 1.162, 16.479], [5.469, 6.176, 15.265], [10.3, 8.053, 13.33], [0.554, 0.491, 21.694], [2.301, 4.623, 21.99], [4.053, 5.737, 21.697], [0.928, 6.376, 13.466], [6.307, 1.852, 16.991], [5.806, 3.252, 23.458], [5.832, 9.539, 19.897], [7.557, 0.491, 21.691], [1.931, 9.032, 15.79], [8.976, 6.756, 19.665], [0.553, 3.213, 21.507], [2.3, 8.503, 23.451], [5.804, 6.062, 23.51], [7.557, 1.958, 23.085], [5.804, 4.624, 21.986], [6.992, 5.016, 15.043], [4.056, 8.462, 21.5], [8.318, 6.56, 15.246], [2.292, 7.36, 19.198], [4.477, 2.417, 16.44], [8.256, 6.383, 10.836], [8.02, 4.474, 16.784], [1.587, 6.186, 15.384], [7.556, 7.21, 23.082], [3.559, 6.185, 17.101], [9.3, 3.25, 23.461], [7.851, 1.589, 15.815], [2.368, 10.394, 17.453], [0.551, 7.211, 23.084], [2.592, 4.467, 19.834], [9.301, 6.058, 23.512], [9.305, 9.872, 21.985], [9.304, 0.807, 23.512], [0.552, 5.738, 21.696], [4.039, 8.66, 19.458], [3.41, 1.53, 17.919], [3.782, 8.926, 17.498], [9.194, 10.011, 17.625], [2.304, 3.252, 23.462], [0.554, 1.957, 23.089], [0.15, 6.674, 17.568], [5.618, 7.835, 16.653], [8.072, 8.576, 14.138], [2.754, 2.207, 19.884], [8.802, 4.193, 11.43], [6.325, 0.997, 14.489], [1.87, 0.102, 14.257], [0.426, 5.785, 11.617], [10.166, 4.948, 14.135], [8.722, 10.266, 15.633], [7.035, 3.308, 18.627], [0.591, 2.14, 14.302], [9.678, 2.991, 13.048], [5.19, 3.616, 14.818], [3.64, 5.189, 15.16], [8.728, 1.375, 17.715], [6.204, 2.614, 12.974]]}, "run_times": ["melt and quench of 2 cells with the learned potential PET-MAD, 64 runs (161 atoms): 2,178 to 7,550 s each on 4 vCPUs (AMD EPYC, Intel Xeon).", "r²SCAN relaxation, 127 runs (161 atoms): 115 to 838 s each on 16 vCPUs (AMD EPYC, Intel Xeon).", "HSE06 single point, 4 runs (161 atoms): 594 to 730 s each on 16 vCPUs (AMD EPYC)."]}